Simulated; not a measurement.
{"property": "segregation of a dopant, solute or vacancy to a planar fault", "host": "Pt", "host_structure": "fcc", "fault": "coherent twin boundary on (1 1 1)", "guest": "P on a site of Pt", "series": ["Guests on sites of Pt at the coherent twin boundary on (1 1 1) in fcc Pt"], "definition": "A segregation energy is that of the cell with the guest at a site, less that with it at the reference, 9.1 Å from the fault's middle. A negative one means that the fault binds the guest.", "method": "r²SCAN, with plane waves and PAW, in a fixed periodic cell of 192 sites, in which the faults lie 18 Å apart and the guest 9.7 Å from its images. The learned potential PET-MAD, which knows no charge, relaxed 15 starts, with the guest or its neighbours pushed off each site. r²SCAN relaxed every atom, from each ideal site and from a form off it, keeping each start's symmetry. The plane waves faded out smoothly about a cutoff of 570 eV, with Gaussian smearing of 0.2 eV, and energies are taken to zero width. It was relaxed on 4×4×1 k-points, and its energy is on 7×7×2. The DFT code's search for lower electronic states ran on each final structure, on the coarser mesh, and included magnetic ones. PBEsol and RPBE repeated the main sites as single points on r²SCAN's structures, at 330 and 330 eV. The structures were scaled by 0.994 for PBEsol and 1.013 for RPBE, which brings the pure host to that functional's own volume. There is no spin–orbit coupling, and no vibration or temperature. Neighbours are listed out to 3.40 Å, or to 1.22 times the nearest one's distance if that is more.", "known_errors": "No segregation energy has been checked directly. The changes that they imply in an intrinsic fault's energy missed their check against four measured alloys of Cu and Ag, with 5 to 10% of solute: all fell, as measured, but the median error was 75% (8 mJ/m²), and the three of Cu fell too far. Wider or longer cells, or denser k-meshes, moved the energies of ten substitutional solutes in nonmagnetic elemental metals by 0.005 eV (5%) on average, and at most by 0.02. Larger cells weren't tried in compounds. A search with three times the starts and no symmetry changed one of 13 cases drawn at random, none of them an interstitial, by over 0.01 eV. That was Ni in TiN, by 0.06, which can leave its site in several directions. A metal's expansion is an estimate, corrected by the finer mesh's stress and a guessed stiffness, and can differ by 0.05 Å from its relaxed structure's.", "doubts": ["Some of these results are doubtful; see the notes after them."], "sites": [{"height_ang": 0.0, "r2SCAN": {"without_the_guest": {"stacking": "hexagonal", "neighbours_ang": "6 Pt at 2.787, 6 Pt at 2.808", "bader_charge_e": -0.01}, "neighbours_ang": "2 Pt at 2.330, 2 Pt at 2.355, 2 Pt at 2.389, 4 Pt at 3.216", "move_off_the_site_ang": 0.86, "bader_charge_e": 0.54, "segregation_on_the_coarser_mesh_eV": -0.457}}, {"height_ang": -2.3, "segregation_energy_eV": {"r2SCAN": -0.039, "PBEsol": -0.041, "RPBE": -0.039}, "r2SCAN": {"without_the_guest": {"stacking": "cubic", "neighbours_ang": "9 Pt at 2.786, 3 Pt at 2.808", "bader_charge_e": 0.0}, "neighbours_ang": "1 Pt at 2.287, 4 Pt at 2.420, 2 Pt at 2.905, 2 Pt at 3.191, 2 Pt at 3.205", "move_off_the_site_ang": 0.66, "bader_charge_e": 0.43, "segregation_on_the_coarser_mesh_eV": -0.038}}, {"height_ang": -4.57, "segregation_energy_eV": {"r2SCAN": -0.06}, "r2SCAN": {"without_the_guest": {"stacking": "cubic", "neighbours_ang": "12 Pt at 2.786", "bader_charge_e": 0.0}, "neighbours_ang": "1 Pt at 2.272, 2 Pt at 2.395, 2 Pt at 2.410, 1 Pt at 2.913, 1 Pt at 2.926, 1 Pt at 3.205, 2 Pt at 3.213, 1 Pt at 3.222", "move_off_the_site_ang": 0.72, "bader_charge_e": 0.46, "segregation_on_the_coarser_mesh_eV": -0.062}}, {"height_ang": -6.85, "segregation_energy_eV": {"r2SCAN": 0.002}, "r2SCAN": {"without_the_guest": {"stacking": "cubic", "neighbours_ang": "12 Pt at 2.787", "bader_charge_e": 0.0}, "neighbours_ang": "1 Pt at 2.283, 2 Pt at 2.412, 2 Pt at 2.417, 1 Pt at 2.905, 1 Pt at 2.911, 2 Pt at 3.175, 2 Pt at 3.200", "move_off_the_site_ang": 0.68, "bader_charge_e": 0.44, "segregation_on_the_coarser_mesh_eV": 0.002}}, {"height_ang": -9.12, "role": "the reference", "stands_at_eV": 0.0, "r2SCAN": {"without_the_guest": {"stacking": "cubic", "neighbours_ang": "12 Pt at 2.787", "bader_charge_e": 0.0}, "neighbours_ang": "1 Pt at 2.284, 2 Pt at 2.413, 2 Pt at 2.417, 1 Pt at 2.897, 1 Pt at 2.917, 1 Pt at 3.170, 1 Pt at 3.179, 1 Pt at 3.195, 1 Pt at 3.204", "move_off_the_site_ang": 0.68, "bader_charge_e": 0.43}}], "change_in_the_fault's_energy_for_each_percent_of_those_sites_mJ_per_m2": {"about": "It's an estimate for dilute guests spread at random, with no segregation. One part sums the energies on the 5 atomic planes of Pt nearest the fault, and is uncertain by about 0.6, from the reference alone. The other is from the fault's own stress, as each per cent changes the lattice by +0.033%, taken as alike along all axes.", "r2SCAN": -14.8, "its_parts": {"from_the_sites": -15.5, "from_the_lattice": 0.7}}, "relaxation_volume_at_the_reference_from_the_cell's_pressure_r2SCAN_ang3": 1.5, "clean_fault_r2SCAN": {"energy_mJ_per_m2": 163, "expansion_along_the_normal_ang": 0.04, "volume_for_each_site_ang3": 15.34}, "perfect_crystal_r2SCAN": {"space_group": "Fm-3m (225)", "unstrained_cell_to_which_the_indices_refer": {"a_ang": 3.942, "b_ang": 3.942, "c_ang": 3.942, "alpha": 90.0, "beta": 90.0, "gamma": 90.0}, "bulk_modulus_at_fixed_shape_and_sites_GPa": 271}, "structures_r2SCAN": {"about": "The atoms are those nearest the guest, in Å from it, with z along the fault's normal.", "cell_ang": [[8.361, -4.827, 0.0], [0.0, 9.655, 0.0], [0.0, 0.0, 36.49]], "at_a_height_of_0.0_ang": ["P 0.000 0.000 0.000", "Pt 0.607 0.350 -2.222", "Pt 0.607 0.350 2.222", "Pt 0.399 -2.321 0.000", "Pt -1.811 1.506 0.000", "Pt 0.812 2.247 0.000", "Pt 2.352 -0.420 0.000", "Pt -2.161 0.339 -2.356", "Pt -2.161 0.339 2.356", "Pt -0.787 -2.042 -2.356", "Pt -0.787 -2.042 2.356", "Pt -2.212 -2.850 0.000", "Pt -3.574 -0.491 0.000", "Pt 2.047 -2.041 -2.276", "Pt 2.047 -2.041 2.276", "Pt -0.744 2.793 -2.276", "Pt -0.744 2.793 2.276", "Pt 3.480 2.009 0.000", "Pt 3.465 0.371 -2.320", "Pt 3.465 0.371 2.320", "Pt 2.054 2.814 -2.320", "Pt 2.054 2.814 2.320", "Pt -0.647 4.552 0.000", "Pt 3.619 -2.836 0.000", "Pt -3.543 -2.046 -2.316", "Pt -3.543 -2.046 2.316", "Pt -0.755 1.169 -4.577", "Pt -0.755 1.169 4.577", "Pt 0.636 -1.239 -4.577", "Pt 0.636 -1.239 4.577"], "at_the_reference": ["P 0.000 0.000 0.000", "Pt 1.146 0.671 -1.858", "Pt -0.307 -1.761 -1.618", "Pt 2.337 -0.240 0.552", "Pt -1.685 0.628 -1.613", "Pt 0.950 2.155 0.552", "Pt 1.018 -2.644 0.603", "Pt -1.791 2.222 0.604", "Pt 0.983 -1.016 2.838", "Pt -0.398 1.377 2.838", "Pt -1.764 -2.597 0.595", "Pt -3.141 -0.213 0.596", "Pt -1.756 -1.002 2.812", "Pt 2.485 -1.827 -1.729", "Pt -0.349 3.078 -1.727", "Pt 2.395 1.394 2.830", "Pt -3.116 -1.789 -1.692", "Pt 1.102 -0.990 -4.017", "Pt 3.866 0.614 -1.745", "Pt -0.315 1.463 -4.016", "Pt 2.455 3.055 -1.744", "Pt -1.677 -0.958 -3.951", "Pt 3.789 2.198 0.547", "Pt -0.392 -3.432 2.850", "Pt -3.178 1.393 2.851", "Pt 1.051 -4.191 -1.708", "Pt 3.807 -2.626 0.575", "Pt -3.112 3.020 -1.707", "Pt -0.379 4.625 0.575", "Pt 3.776 -1.011 2.838"]}, "notes_on_the_results": {"doubts": ["The lowest form found isn't the same at every site, so a lower one may have been missed at some.", "The guest lies 0.68 Å off its site at the reference, and not every direction was tried at each site. "]}, "run_times": ["r²SCAN relaxation of the perfect crystal, in the DFT code (1 atoms): 16 s on 8 vCPUs (AMD EPYC).", "r²SCAN relaxation of a fault, with single points of it and of the perfect crystal, in the DFT code, in which at least one calculation stopped for want of memory (16 atoms): 1,510 s on 16 vCPUs (Intel Xeon).", "a search of a guest's sites and forms on the learned potential PET-MAD (192 atoms): 126 s on 16 vCPUs (Intel Xeon).", "r²SCAN runs of the wide cell without a guest, in the DFT code (192 atoms): 156 s on 16 vCPUs (Intel Xeon 6975P-C).", "r²SCAN runs of the wide cell without a guest, in the DFT code (192 atoms): 38 s on one H100.", "r²SCAN relaxation and single point of a guest at one site, in the DFT code, 10 runs (192 atoms): 87 to 219 s each on one H100.", "PBEsol search for the perfect crystal's volume, in the DFT code (1 atoms): 5 s on 8 vCPUs (AMD EPYC).", "PBEsol single points on r²SCAN's structures, in the DFT code, 2 runs (192 atoms): 49 to 50 s each on one H100.", "PBEsol single points on r²SCAN's structures, in the DFT code (192 atoms): 2,378 s on 16 vCPUs (AMD EPYC 9755).", "RPBE search for the perfect crystal's volume, in the DFT code (1 atoms): 5 s on 8 vCPUs (AMD EPYC).", "RPBE single points on r²SCAN's structures, in the DFT code, 2 runs (192 atoms): 51 to 52 s each on one H100.", "RPBE single points on r²SCAN's structures, in the DFT code (192 atoms): 1,869 s on 16 vCPUs (Intel Xeon 6975P-C)."]}